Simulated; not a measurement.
{"formula": "CaI2", "space_group": "P-3m1", "property": "band gap", "method": {"name": "HSE06, without phonons or spin–orbit coupling, but for the values that name the coupling", "program": "dft", "known_error": "In our tests on ten ionic halides to which it gave 4 to 6 eV, HSE06 was 1.1 to 2.6 eV narrower than the measured band gap."}, "notes": ["The change that spin–orbit coupling makes to the gap is from HSE06 made self-consistent with it."], "caution": "The crystal's structure or ground state is in some doubt; see the notes after the results.", "values": {"band_gap_eV": 4.55, "gap_type": "indirect", "valence_top_at": "Γ", "conduction_bottom_at": "M", "least_direct_gap_eV": 5.21, "least_direct_gap_at": "Γ", "band_gap_with_spin_orbit_eV": 4.24, "least_direct_gap_with_spin_orbit_eV": 4.9}, "measured": ["Measured: band gap 6.0 eV."], "structure": {"cell": {"a": 4.468, "c": 6.975}, "sites": [["Ca", "1a", 0, 0, 0], ["I", "2d", "1/3", "2/3", 0.254]], "relaxed_in": "r²SCAN+rVV10", "starting_structure": "a calculated one from the Materials Project"}, "ground_state": {"method": "r²SCAN+rVV10", "program": "dft", "energy_above_hull_meV_per_atom": 0, "band_gap_eV": 3.9, "band_gap_with_spin_orbit_eV": 3.62, "magnetic_order": "none"}, "notes_on_the_results": {"notes": ["The remaining notes are on the crystal's structure and ground state.", "Learned potentials relaxed some other structures of this formula and put them higher, and DFT didn't calculate them, so one may still be lower."]}, "run_times": {"this_property": ["HSE06 single point with band energies (3 atoms, 75 k-points, bands at 4 k-points): 9 s on 16 vCPUs (AMD EPYC).", "HSE06 single point (3 atoms, 36 k-points): 5 s on 16 vCPUs (AMD EPYC).", "HSE06+SOC single point (3 atoms, 36 k-points): 15 s on 16 vCPUs (AMD EPYC).", "Together these used 7.7 vCPU-minutes."]}}